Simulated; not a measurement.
{"formula": "Eu3Ga2As4", "space_group": "C2/c", "property": "Bader charges", "method": {"name": "r²SCAN+rVV10, with Bader's analysis of the density", "program": "our DFT code", "known_error": "In our tests on over 100 crystals, our DFT code's and VASP's mean charges of an element differed by 0.01 e in the median, and by about 0.3 e at most, in perchlorates, where our DFT code's match a calculation with all the electrons."}, "notes": ["Sites are numbered by element in the order of the structure's list, and are given only where an element's atoms differ by 0.05 e or more.", "A Bader charge is not an oxidation state: in a salt it's usually smaller, and in an alloy it also counts how the atoms share the space.", "Our own script averages the atoms' charges, and gives any maximum of the density on a bond between two like atoms of a non-metal or metalloid to those atoms.", "Electrons between the atoms, as in an electride, count as an atom's unless the density has a maximum there.", "The remaining notes are on the crystal's structure and ground state.", "r²SCAN can make the volume of a compound of divalent Eu 5% too small."], "caution": "The crystal's structure or ground state is in some doubt; see the notes after the results.", "values": {"mean_charges_e": {"Eu": 1.36, "Ga": 0.62, "As": -1.33}, "charges_of_unlike_sites_e": {"As1": -1.37, "As2": -1.29}, "mean_basin_volumes_Å3": {"Eu": 21.4, "Ga": 16.4, "As": 32.5}}, "structure": {"cell": {"a": 13.216, "b": 10.342, "c": 6.653, "beta": 91.5}, "sites": [["Eu", "4e", 0, 0.101, 0.25], ["Eu", "8f", 0.1215, 0.3748, 0.9745], ["Ga", "8f", 0.2037, 0.1212, 0.5868], ["As", "8f", 0.1134, 0.3269, 0.4773], ["As", "8f", 0.1538, 0.0887, 0.9359]], "relaxed_in": "r²SCAN+rVV10", "starting_structure": "a calculated one from the Materials Project"}, "ground_state": {"method": "r²SCAN+rVV10", "program": "our DFT code", "energy_above_hull_meV_per_atom": 31, "magnetic_order": "ferromagnetic"}, "notes_on_the_results": {"notes": ["The remaining notes are on the crystal's structure and ground state.", "r²SCAN puts europium's filled 4f states too high, which often closes a gap, and then makes its magnetic order unreliable. In that functional the crystal's electrons nearly fill whole bands, so the real one may well be a semiconductor.", "r²SCAN+rVV10 can choose the wrong magnetic order in a metal."]}, "run_times": {"this_property": ["Our DFT code, r²SCAN+rVV10 single point with Bader charges (18 atoms, 192 k-points, spin-polarised): 4.2 min on 16 vCPUs (Intel Xeon)."]}}